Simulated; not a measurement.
{"film": "Ru", "face": "Ru(0001)", "precursor": "RuOF4", "co_reactants": ["CH3CH2I", "H2"], "about": "A calculated cycle of thermal atomic layer deposition (ALD), in growth on one face of the film itself, so it says nothing of nucleation on another material. Its values are calculated, and use a measurement only where they say so. The precursor and the process may never have been tried, and volatility wasn't calculated. * marks an adsorbed species, (g) a gas and (s) a solid. Formulas show which atoms are joined, and no multiple bonds.", "caveat": "In rev-vdW-DF2's tests of this slab with Cl, CO and an adatom, a finer k-mesh than the energies' moved an energy of adsorption by up to 0.01 eV (0.5%), a wider cell (where the site was the same) by 0.01 eV (0.6%), and more held layers by 0.07 eV (3.3%), where the percentages are of those energies' mean size.", "series": ["Thermal ALD on Ru(0001) with CH3CH2I and then H2, in which the metal's precursor changes", "Thermal ALD on Ru(0001) from RuOF4, in which the co-reactant changes", "Thermal ALD from RuOF4 and CH3CH2I and then H2, in which the film or its face changes"], "conditions": "RuOF4 at 10 Pa for 2 s, then CH3CH2I at 100 Pa for 10 s, then H2 at 100 Pa for 10 s, each followed by 5 s in vacuum.", "method": {"slab": "The slab was cut from the crystal at rev-vdW-DF2's lattice (a = 2.711, c = 4.276 Å), and is 6.4 Å thick, with its lowest 50% of atoms held.", "dft": "Plane-wave PAW DFT in our DFT code. Each adsorbed fragment and each step was calculated alone on a slab about 11 to 14 Å wide. Learned potentials proposed poses and paths, and rev-vdW-DF2 gave the structures and the adsorbates' harmonic vibrations. r²SCAN+rVV10, optB88-vdW and RPBE are single points on those. optB88-vdW is close kin to rev-vdW-DF2, so their agreement shows little. RPBE has no dispersion, and can leave a molecule unbound on those structures, which acts as a false barrier to its landing, so its kinetics means little for bulky precursors.", "network": "The steps were listed by rule: the loss of each ligand, the scissions of small fragments, chosen transfers of H and of ligands, and the ways to volatile products. A step outside that list may be faster. A metal complex or silane that any of our cycles doses is taken only in the pose in which it lands, even where a step makes it on the face. Some have a form that is lower by 0.2 to about 2 eV, so such a step can be far too slow. A larger ligand breaks down only by the one or two routes that a rough search with the learned potential PET-MAD found easiest, and takes H in one order. That choice matters: for one Ru precursor, adding other cycles' carbon fragments cut the growth 7 to 600 times, and the precursor's own deposition thousands of times.", "rates": "Harmonic transition-state theory, on the adsorbates' own modes less a saddle's lowest, with those under 50 cm⁻¹ raised to that, and ideal gases with their full entropy. There's no tunnelling, and equivalent paths count once. Diffusion and a molecule's landing in its adsorbed state are assumed to have no barrier. An atom joins or leaves a solid, with no barrier, as a bare adatom. On a flat face a lone one usually lies well above the solid, so the last ligand may leave more easily at a real step or island. A metal atom can also do so with one of the face's O, as at a kink, and in a further run with one halogen. Either can give etching, which may or may not be real. Where DFT's layers of a compound film's own elements, or of Al or Zn, gather into islands, atoms also pass straight between those and the solids, which can speed etching as well as growth, though a step's values are a lone adatom's. Other atoms first have to leave theirs.", "simulation": "Our own mean-field rate equations, with 15 sites a nm² and nothing fitted to measurements, ran from the clean face for up to 100 cycles. Residues can go on building up for thousands, so even a growth that isn't marked as still changing may later fall, or stop. By-products never return, one with a metal, Si or B but no C or H leaves no faster than its vapour pressure in that functional allows (where it isn't also a reactant, and the calculated solids and 100 Pa of O2 can make it up; RPBE's is often many powers of ten above the others', and can give false etching), and the face keeps its structure. In a cycle, residues stay on top and block the face, and a solid that their chemical potentials favour is only noted. The precursor was also run by itself, on the steps that all its cycles on this face share, and once more with its metal's carbides, nitrides, oxides and phosphides free to grow and one atomic layer of the film within reach. Any carbon of its own can also become graphite, with no barrier, in a third such run, and in no other. In those three its own O, and its N except on a nitride, are crowded as its other fragments are. No other solid has a surface of its own, so the model can miss the growth of an oxide that ends a real window. The cycles ended sooner only where they repeated exactly, or were very slow to integrate. Any others are marked as still changing if their deposit varied by over 5% plus 0.005 atoms a nm² in the last 30, unless they swing. A swing's mean can depend on the time steps. Bare foreign adatoms that are under 1e-20 a site name no solid, unless the face also holds islands of them, or bare carbon chains. A gas whose solids weren't calculated is assumed to have another halide's vapour pressure: RuF3 takes RhF3's, RuF4 takes RhF4's, RuOF3 takes MoOF3's, RuOF2 takes MoOF2's and RuOF takes MoOF's. In rev-vdW-DF2 at 300 °C, 37 pairs of one metal's like chlorides, bromides and iodides, of which at least one was under 100 Pa, differed by a mean 0.8 powers of ten (6% of the free energy of vaporisation), and Mo's and Rh's fluorides by up to 4.", "crowding": "A fragment's binding weakens as in DFT's layers of it, or of one with the same two or more atoms other than H, and steeply beyond the densest, which a small cell can make too sharp for a large ligand. Any other, and NH3, is raised by the layer's spreading pressure times its van der Waals footprint, and if it's volatile by at most its binding. Any attraction in DFT's layers is left out, unless single atoms gather into islands. A gas with a calculated vapour pressure counts as volatile above 1e-4 Pa, a sharp switch that can itself start or stop the growth. Only this cycle's own layers lend their curves, so another cycle on this face may crowd the same fragment differently. A molecule that may lie on top of the layer takes almost no room, so one that evaporates slowly can pile up past a layer. A metal complex's saddle is raised as its reactants are, and any other by the mean of its two sides. There are no hydrogen bonds between unlike species, so NH3 and H2O are hindered too much. In 5678 of our rev-vdW-DF2 calculations of a fragment or a saddle in a layer of another, made after this rule was chosen, the mean rise was 0.52 eV, and 0.80 eV by this rule, whose mean error was 0.50 eV (77% of the rises' mean size). 40% of those layers were of O, CO, Cl or F, and 75% on pure metals. A full layer can jam, since a step's products need their whole size in it, which can give a false lack of growth. Growth can be very sensitive to those sizes: making one residue 7% smaller cut one cycle's a hundredfold, and giving fragments that differ only in H their own sizes, in place of one, moved some onsets by over 200 K, in several functionals alike. The model also assumes that H crowds only H, that bare metal atoms crowd only each other, that a co-reactant's own O, N, halogen, Si, B, Al or Zn species crowd only each other (but for O beside a halide or oxide precursor), and that all the rest crowd each other. In DFT's layers those groups do crowd each other. The assumption stands in for a real layer's defects and for reactions on top of it, so the groups' amounts can add up to more than a real face holds. One further run has a single group. Where a layer was calculated in two cells, and its lone fragment binds more strongly in the wider one than in the narrower, that gain is left out, as is any smaller repulsion."}, "checks_against_measurements": ["This model missed our pass mark against published processes (70% of each outcome right, and temperatures within 50 K, better than guessing their median and 75% in order). So did an earlier version, whose cases guided its changes. It ran at its own doses, on flat faces, and is fitted to no case, but wasn't built blind to any. Growth counted, self-limited or not, at any temperature that the paper tried, unless one foreign solid stayed favoured. The figures are rev-vdW-DF2's. Its new cases are too few for a pass. Of 6 processes that grew the metal, it grew it in 3, but all of those are just old cases with one more dose. In 6 that grew an oxide or a nitride, it grew no metal, but nothing else either. For 7 precursors, its temperatures of decomposition were a mean 219 K from the published ones (42% of the absolute temperature; +162 K with its sign), or 120 K (23%; +40 K) if their carbon can become graphite, against 85 K for guessing their median. Many of the published ones are only upper bounds, and one is disputed. On the old cases, which are no test of the changes, it grew the metal in 19 of the 24 that did (RPBE in 4, and rev-vdW-DF2 in 2 if every adsorbate crowds every other), and wrongly in 3 of the 11 that didn't. It was off by 78 K (16%; +58 K) in 18 lowest reported temperatures of growth, against 47 K for guessing, and by 267 K (50%; +255 K) in 8 of decomposition, or 126 K (24%; +37 K) with graphite, against 86 K. Temperatures outside 50 to 650 °C count as those ends, and without graphite 9 of the 15 precursors didn't decompose below 650 °C. Most of the processes that grew the metal burn the ligands of Ru, Rh or Ir, and none confirms the model's growth from a chloride, or of a silicide or an aluminide.", "Against the tabulated enthalpies of 26 whole reactions of 12 precursors (halides, carbonyls and RuO₄), for each molecule of precursor, the mean absolute error was 1.57 eV (47% of the mean size) in rev-vdW-DF2, 1.59 (47%) in r²SCAN+rVV10, 1.94 (57%) in optB88-vdW and 1.76 (52%) in RPBE. Every one was too far uphill in every method, so the methods' spread doesn't show this error. VASP repeated three of them in all but RPBE, and was a further 0.05 to 0.36 eV uphill (2% to 13% of the error). In rev-vdW-DF2, 93 differences between them of over 0.3 eV (5.1 on average) were 15% off, and 95% had the right sign. So rev-vdW-DF2 missed our pass mark (0.5 eV and 15%). For 3 that burn two precursors' ligands, the mean absolute error was 5.53 eV (8.9% of the mean size) in rev-vdW-DF2, 4.46 (7.1%) in r²SCAN+rVV10, 5.67 (9.1%) in optB88-vdW and 4.88 (7.8%) in RPBE. So rev-vdW-DF2 missed our pass mark (the same).", "Against 15 barriers of small molecules on Ru, Rh, Ir and NiAl, derived from measurements (three are those of functionals that match molecular beams, one of them RPBE), the mean absolute error was 0.41 eV (46% of the mean size) in rev-vdW-DF2, 0.50 (55%) in r²SCAN+rVV10, 0.35 (39%) in optB88-vdW and 0.16 (18%) in RPBE. On average rev-vdW-DF2 put the 7 from the gas 0.56 eV (77%) too low, the 5 splittings on the surface 0.29 eV (31%) too low and the 3 recombinations 0.28 eV (22%) too high. In rev-vdW-DF2, 29 differences between them of over 0.2 eV (0.87 on average) were 58% off, and 86% had the right sign. So rev-vdW-DF2 missed our pass mark (0.2 eV and 25%, with differences under 50% off and 85% right in sign). RPBE met it. Trends between faces are barely tested. No measured case had a halogen, a precursor or a large ligand, or was on Mo or a silicide.", "Against 9 binding energies of H, O and small molecules on Ru, Rh and Ir, derived from measurements, the mean absolute error was 0.33 eV (29% of the mean size) in rev-vdW-DF2, 0.49 (43%) in r²SCAN+rVV10, 0.33 (29%) in optB88-vdW and 0.29 (25%) in RPBE. In rev-vdW-DF2, all of them were too strong. RPBE's error is mostly that of NH₃ and two alkanes, which it binds too weakly or not at all. In rev-vdW-DF2, 7 differences between them of over 0.2 eV (0.61 on average) were 25% off, and 100% had the right sign. So rev-vdW-DF2 missed our pass mark (0.2 eV and 25%, with differences under 50% off and 85% right in sign). Trends between faces are barely tested. No measured case had a halogen, a precursor or a large ligand, or was on Mo or a compound."], "this_network": {"fragments": 78, "steps": {"with a saddle": 124, "with no saddle on their lowest proposed path": 4, "with an estimated top": 9, "dropped, since a fragment of theirs falls apart by itself": 3, "left out for want of a value": 1}, "layers": 12, "left_out": ["RuOF4* + H* → RuOF3* + HF*"]}, "how_steps_are_given": "All are for the bare face, and count from reactants that lie apart, so crowding changes them. A rate is the constant times each reactant's coverage, and a landing's is for one site at its dose's pressure. The bonds and the prefactor are rev-vdW-DF2's, and the prefactor goes with the electronic barrier at 300 °C. The lists of fastest steps rank only scissions, chosen transfers and desorption, and not additions or most other reverse steps, which may be faster.", "cycle": {"simulation": "rev-vdW-DF2's at 375 °C", "outcome": "self-limited growth", "its last cycle's balance for each Ru atom, to two figures, without traces but with side reactions, which an endless supply of gas can make huge": "27 RuOF4(g) + 0.1 CH3CH2I(g) + 27 H2(g) → Ru(s) + 23 RuF4(g) + 2.6 RuOF3(g) + 0.1 C2H4(g) + 0.095 O2(g) + 24 H2O(g) + 6.6 HF(g) + 0.084 HI(g)", "doubt": "On a real face they may stay, or react in another way.", "route": "One closed route along that cycle's net flows, for one unit of Ru. Others run beside it, so its net reaction needn't be the balance. On balance this route takes up no CH3CH2I.", "net": {"reaction": "RuOF4(g) + 3 H2(g) → Ru(s) + H2O(g) + 4 HF(g)", "electronic energy, and free energy at 200, 300 and 400 °C with each gas at 1 bar, in eV": {"rev-vdW-DF2": [-4.72, -5.14, -5.32, -5.49], "r²SCAN+rVV10": [-4.87, -5.29, -5.47, -5.64], "optB88-vdW": [-4.37, -4.78, -4.96, -5.13], "RPBE": [-4.59, -5.01, -5.18, -5.35]}, "agreement": "The functionals agree on the sign at 300 °C, where they differ by up to 0.51 eV, or 10% of its mean size.", "by_other_methods": {"about": "Enthalpy at 298 K, partly from measurement. The gases and the solid's free atoms are in each method, in Gaussians, with rev-vdW-DF2's vibrations. It has no spin–orbit coupling, whose lowering of a heavy atom would put deposition further downhill. No rate or simulation uses it. Against the tabulated enthalpies of 12 reductions of gaseous halides and oxides by H₂, the mean absolute error was 0.46 eV (20% of the mean size) in ωB97M-V, 0.55 (23%) in ωB97M(2) and 0.35 (15%) in CCSD(T). So ωB97M-V missed our pass mark (0.5 eV and 15%). On the 26 reactions by which the slabs' methods were checked, the mean absolute error was 0.72 eV (21% of the mean size) in ωB97M-V, 0.85 (25%) in ωB97M(2) and 0.32 (9.4%) in CCSD(T). On the 3 that burn ligands, the mean absolute error was 1.68 eV (2.7% of the mean size) in ωB97M-V, 1.68 (2.7%) in ωB97M(2) and 0.32 (2.1%) in CCSD(T) (on the 1 that gave a value). No scored case had Rh or Ir.", "enthalpy_at_25_°C_eV": {"CCSD(T)": -6.49, "ωB97M-V": -6.59, "ωB97M(2)": -5.7}}}, "doses": [{"dose": "RuOF4", "sum": "RuOF4(g) → Ru(s) + 4 F* + O*", "steps": [{"step": "RuOF4(g) → RuOF4*", "rev-vdW-DF2": [-4.61, 0.0, 3.8, 3.7, 3.7], "r²SCAN+rVV10": [-5.4, 0.0, 3.8, 3.7, 3.7], "optB88-vdW": [-4.69, 0.0, 3.8, 3.7, 3.7], "RPBE": [-2.98, 0.0, 3.8, 3.7, 3.7]}, {"step": "RuOF4* → RuF4* + O*", "rev-vdW-DF2": [-0.75, 0.06, 12.2, 12.3, 12.3], "r²SCAN+rVV10": [-0.9, 0.02, 12.5, 12.6, 12.6], "optB88-vdW": [-0.83, 0.05, 12.3, 12.4, 12.4], "RPBE": [-0.64, 0.04, 12.3, 12.4, 12.5], "bonds_at_the_saddle": "Ru–O 2.46 Å", "log10_prefactor": 12.8}, {"step": "RuF4* → RuF3* + F*", "rev-vdW-DF2": [-0.51, 0.17, 10.8, 11.1, 11.4], "r²SCAN+rVV10": [-0.37, 0.31, 9.4, 9.9, 10.3], "optB88-vdW": [-0.41, 0.25, 10.0, 10.4, 10.8], "RPBE": [-0.64, 0.02, 12.4, 12.4, 12.5], "bonds_at_the_saddle": "Ru–F 2.14 Å", "log10_prefactor": 12.6}, {"step": "RuF3* → RuF2* + F*", "rev-vdW-DF2": [0.01, 0.43, 8.9, 9.7, 10.3], "r²SCAN+rVV10": [0.03, 0.49, 8.4, 9.3, 9.9], "optB88-vdW": [0.03, 0.44, 8.9, 9.7, 10.2], "RPBE": [-0.04, 0.34, 10.0, 10.6, 11.0], "bonds_at_the_saddle": "Ru–F 2.99 Å", "log10_prefactor": 13.6}, {"step": "RuF2* → RuF* + F*", "rev-vdW-DF2": [-0.41, 0.16, 11.4, 11.7, 11.9], "r²SCAN+rVV10": [-0.42, 0.18, 11.1, 11.5, 11.7], "optB88-vdW": [-0.41, 0.15, 11.5, 11.7, 11.9], "RPBE": [-0.38, 0.15, 11.5, 11.8, 12.0], "bonds_at_the_saddle": "Ru–F 2.54 Å", "log10_prefactor": 13.1}, {"step": "RuF* → Ru* + F*", "rev-vdW-DF2": [0.7, 1.0, 3.1, 4.5], "r²SCAN+rVV10": [0.65, 1.07, 1.5, 3.4, 4.8], "optB88-vdW": [0.68, 1.09, 1.3, 3.3, 4.7], "RPBE": [0.92, 1.28, -0.8, 1.6, 3.2], "bonds_at_the_saddle": "Ru–F 2.66 Å", "log10_prefactor": 12.9}, {"step": "Ru* → Ru(s)", "reaction_energy_eV": {"rev-vdW-DF2": -1.34, "r²SCAN+rVV10": -1.37, "optB88-vdW": -1.26, "RPBE": -1.24}}]}, {"dose": "H2", "sum": "3 H2(g) + 4 F* + O* → H2O(g) + 4 HF(g)", "steps": [{"step": "H2(g) → H2*", "times": "3", "rev-vdW-DF2": [-0.52, 0.0, 5.8, 5.7, 5.7], "r²SCAN+rVV10": [-0.69, 0.0, 5.8, 5.7, 5.7], "optB88-vdW": [-0.44, 0.0, 5.8, 5.7, 5.7], "RPBE": [-0.28, 0.0, 5.8, 5.7, 5.7]}, {"step": "H2* → 2 H*, with no saddle by assumption", "times": "3", "note": "Many starts of H2* fell apart as they relaxed on the learned potential PET-MAD, so the simulation lets it split and rejoin with no saddle, beside any path that has one. DFT didn't test that.", "reaction_energy_eV": {"rev-vdW-DF2": -0.71, "r²SCAN+rVV10": -0.77, "optB88-vdW": -0.67, "RPBE": -0.66}}, {"step": "F* + H* → HF*", "times": "4", "rev-vdW-DF2": [0.79, 1.14, 1.8, 3.9, 5.3], "r²SCAN+rVV10": [0.95, 1.31, 0.1, 2.4, 4.1], "optB88-vdW": [0.78, 1.16, 1.6, 3.7, 5.2], "RPBE": [0.57, 1.05, 2.9, 4.7, 6.1], "bonds_at_the_saddle": "F–H 1.29 Å", "log10_prefactor": 13.9}, {"step": "HF* → HF(g)", "times": "4", "rev-vdW-DF2": [0.22, 0.22, 11.9, 12.2, 12.3], "r²SCAN+rVV10": [0.33, 0.33, 10.7, 11.2, 11.5], "optB88-vdW": [0.23, 0.23, 11.7, 12.0, 12.2], "RPBE": [-0.04, 0.0, 13.0, 13.1, 13.1], "log10_prefactor": 14.1}, {"step": "H* + O* → OH*", "times": "2", "rev-vdW-DF2": [0.73, 1.64, -3.7, -0.7, 1.5], "r²SCAN+rVV10": [0.81, 1.77, -5.1, -1.8, 0.5], "optB88-vdW": [0.7, 1.64, -3.7, -0.7, 1.5], "RPBE": [0.67, 1.62, -3.5, -0.5, 1.6], "bonds_at_the_saddle": "O–H 1.33 Å", "log10_prefactor": 13.8}, {"step": "2 OH* → H2O* + O*", "rev-vdW-DF2": [-0.2, 0.33, 9.9, 10.3, 10.6], "r²SCAN+rVV10": [-0.18, 0.43, 8.9, 9.5, 10.0], "optB88-vdW": [-0.21, 0.33, 9.9, 10.4, 10.7], "RPBE": [-0.39, 0.18, 11.5, 11.7, 11.8], "bonds_at_the_saddle": "O–H 1.30 Å, H–O 1.16 Å", "log10_prefactor": 13.3}, {"step": "H2O* → H2O(g)", "rev-vdW-DF2": [0.61, 0.61, 9.0, 9.9, 10.6], "r²SCAN+rVV10": [0.74, 0.74, 7.6, 8.8, 9.6], "optB88-vdW": [0.61, 0.61, 9.0, 10.0, 10.6], "RPBE": [0.17, 0.17, 13.0, 13.1, 13.1], "log10_prefactor": 15.3}]}]}, "competing_reactions": {"fastest_steps_of_each_reactant_and_ligand": {"RuOF4*": [{"step": "RuOF4* → RuF4* + O*", "values": "as above"}, {"step": "RuOF4* → RuOF3* + F*", "rev-vdW-DF2": [-0.41, 0.25, 10.8, 11.2, 11.5], "r²SCAN+rVV10": [-0.43, 0.31, 10.1, 10.7, 11.1], "optB88-vdW": [-0.43, 0.24, 10.8, 11.3, 11.6], "RPBE": [-0.56, 0.14, 11.9, 12.2, 12.4], "bonds_at_the_saddle": "Ru–F 2.35 Å", "log10_prefactor": 13.4}, {"step": "RuOF4* → RuOF4(g)", "rev-vdW-DF2": [4.61, 4.61, -31.1, -22.7, -16.8], "r²SCAN+rVV10": [5.4, 5.4, -39.6, -29.7, -22.7], "optB88-vdW": [4.69, 4.69, -32.0, -23.4, -17.4], "RPBE": [2.98, 2.98, -13.8, -8.4, -4.6], "log10_prefactor": 17.8}], "CH3CH2I*": [{"step": "CH3CH2I* → C2H5* + I*", "note": "In DFT further bonds parted beyond its top.", "rev-vdW-DF2": [-1.63, 0.1, 12.6, 12.7, 12.8], "r²SCAN+rVV10": [-1.84, 0.13, 12.3, 12.5, 12.6], "optB88-vdW": [-1.51, 0.11, 12.5, 12.7, 12.7], "RPBE": [-1.32, 0.16, 12.0, 12.2, 12.4], "bonds_at_the_saddle": "C–I 2.59 Å", "log10_prefactor": 13.6}, {"step": "CH3CH2I* → C2H4* + H* + I*", "note": "In DFT further bonds parted beyond its top. No minimum was found for CH2CH2I*, whose pieces stand for it.", "rev-vdW-DF2": [-2.09, 0.1, 12.6, 12.7, 12.8], "r²SCAN+rVV10": [-2.39, 0.13, 12.3, 12.5, 12.6], "optB88-vdW": [-1.86, 0.11, 12.5, 12.6, 12.7], "RPBE": [-1.54, 0.17, 12.0, 12.2, 12.3], "bonds_at_the_saddle": "C–H 1.17 Å", "log10_prefactor": 13.6}, {"step": "CH3CH2I* → CH3CH2I(g)", "rev-vdW-DF2": [1.43, 1.43, 1.5, 4.0, 5.7], "r²SCAN+rVV10": [1.64, 1.64, -0.8, 2.1, 4.1], "optB88-vdW": [1.4, 1.4, 1.8, 4.3, 6.0], "RPBE": [0.44, 0.44, 12.0, 12.7, 13.1], "log10_prefactor": 16.6}], "H2*": [{"step": "H2* → 2 H*", "rev-vdW-DF2": [-0.71, 0.04, 13.0, 13.1, 13.1], "r²SCAN+rVV10": [-0.77, 0.02, 13.0, 13.1, 13.1], "optB88-vdW": [-0.67, 0.05, 13.0, 13.1, 13.1], "RPBE": [-0.66, 0.04, 13.0, 13.1, 13.1], "bonds_at_the_saddle": "H–H 1.18 Å", "log10_prefactor": 13.4}, {"step": "H2* → H2(g)", "rev-vdW-DF2": [0.52, 0.52, 9.1, 9.9, 10.5], "r²SCAN+rVV10": [0.69, 0.69, 7.3, 8.5, 9.3], "optB88-vdW": [0.44, 0.44, 9.9, 10.6, 11.1], "RPBE": [0.28, 0.28, 11.6, 12.0, 12.3], "log10_prefactor": 14.5}, {"step": "H2* + F* → HF* + H*", "rev-vdW-DF2": [0.08, 0.42, 8.1, 8.8, 9.3], "r²SCAN+rVV10": [0.18, 0.52, 7.0, 7.9, 8.5], "optB88-vdW": [0.11, 0.42, 8.0, 8.8, 9.3], "RPBE": [-0.09, 0.35, 8.8, 9.4, 9.8], "bonds_at_the_saddle": "H–H 1.01 Å, H–F 1.28 Å", "log10_prefactor": 12.5}]}, "the_precursor_alone": {"gases_given_off_less_taken_up_per_nm2": {"RuOF4(g)": -13, "RuF4(g)": 11, "RuOF3(g)": 1.0, "O2(g)": 0.063}, "left_on_each_nm2": {"O*": 12, "F*": 4.1}, "doubt": "On a real face they may stay, or react in another way.", "one_of_its_routes": "RuOF4(g) → RuF4(g) + O*", "steps": [{"step": "RuOF4(g) → RuOF4*", "values": "as above"}, {"step": "RuOF4* → RuF4* + O*", "values": "as above"}, {"step": "RuF4* → RuF4(g)", "rev-vdW-DF2": [4.07, 4.07, -24.4, -17.0, -11.8], "r²SCAN+rVV10": [4.28, 4.28, -26.6, -18.8, -13.4], "optB88-vdW": [4.19, 4.19, -25.6, -18.0, -12.7], "RPBE": [2.42, 2.42, -6.8, -2.5, 0.6], "log10_prefactor": 18.8}]}, "by_thermodynamics": {"about": "Each reactant's most favourable overall reaction by itself or with the film, whatever its rate, among the calculated solids and this network's gases, by rev-vdW-DF2's free energy at 300 °C.", "RuOF4": {"reaction": "1/2 Ru(s) + RuOF4(g) → 1/2 RuO2(s) + RuF4(g)", "electronic energy, and free energy at 200, 300 and 400 °C with each gas at 1 bar, in eV": {"rev-vdW-DF2": [0.01, -0.09, -0.11, -0.13], "r²SCAN+rVV10": [-0.68, -0.78, -0.8, -0.82], "optB88-vdW": [-0.16, -0.26, -0.28, -0.3], "RPBE": [0.09, -0.01, -0.03, -0.05]}, "agreement": "The functionals agree on the sign at 300 °C, where they differ by up to 0.77 eV, or 252% of its mean size."}, "CH3CH2I": {"reaction": "CH3CH2I(g) → C(s) + CH4(g) + HI(g)", "electronic energy, and free energy at 200, 300 and 400 °C with each gas at 1 bar, in eV": {"rev-vdW-DF2": [-0.24, -0.93, -1.03, -1.14], "r²SCAN+rVV10": [-0.23, -0.91, -1.02, -1.12], "optB88-vdW": [-0.24, -0.92, -1.03, -1.14], "RPBE": [-0.18, -0.86, -0.97, -1.08]}, "agreement": "The functionals agree on the sign at 300 °C, where they differ by up to 0.06 eV, or 6% of its mean size."}, "H2": "none"}, "decomposition_in_the_gas": {"method": "Single points in Gaussian bases in our DFT code, on PBE0-D3(BJ) structures, for the single steps that a search with the learned potential OrbMol-v2 found likeliest. Saddles have transition-state theory's rates, and bonds that break without one a ceiling, from rejoining at every collision. The rates are for 10 Pa of the vapour in 100 Pa of N2, and are forward ones alone, so less is lost where the products rejoin. Surfaces, chains and routes of several steps aren't counted, and can be far faster. Against 5 measured rates of silanes' and aluminium alkyls' eliminations at high pressure, the rates were off by a mean factor of 18.1 in ωB97M-V, 19.8 in PBE0-D3(BJ) and 86.0 in r²SCAN-D4. As free-energy barriers, in ωB97M-V, 8 differences between them of over 0.2 eV (0.68 on average) were 29% off, and 100% had the right sign. So ωB97M-V missed our pass mark (tenfold, with differences under 50% off and 85% right in sign). No transition metal's rate was checked, nor the slowing at low pressure. These rates aren't in the simulation.", "RuOF4": {"fastest_at_400_°C": "RuOF4 → RuOF3 + F", "log10 of a ceiling on the calculated channels' forward rate per second at 200, 300 and 400 °C": {"ωB97M-V": [-12.8, -8.1, -4.8], "PBE0-D3(BJ)": [-13.3, -8.5, -5.2], "r²SCAN-D4": [-17.9, -12.1, -8.2], "ωB97M(2)": [-15.1, -9.9, -6.4], "CCSD(T)": [-14.0, -9.0, -5.7]}}, "CH3CH2I": {"fastest_at_400_°C": "CH3CH2I → C2H5 + I", "log10 of a ceiling on the calculated channels' forward rate per second at 200, 300 and 400 °C": {"ωB97M-V": [-9.1, -5.1, -2.4], "PBE0-D3(BJ)": [-9.4, -5.3, -2.5], "r²SCAN-D4": [-8.0, -4.2, -1.5], "ωB97M(2)": [-10.2, -6.0, -3.1], "CCSD(T)": [-10.0, -5.8, -3.0]}}, "H2": {"fastest_at_400_°C": "H2 → 2 H", "log10 of a ceiling on the calculated channels' forward rate per second at 200, 300 and 400 °C": {"ωB97M-V": [-39.8, -31.6, -25.8], "PBE0-D3(BJ)": [-38.0, -30.1, -24.5], "r²SCAN-D4": [-39.4, -31.3, -25.6], "ωB97M(2)": [-39.8, -31.6, -25.8], "CCSD(T)": [-40.2, -31.9, -26.1]}}}}, "simulated_growth": {"about": "Simulated every 25 °C. Growth is the metal's atoms a nm² in the last cycle, and counts from 0.15. That deposit may then still be changing, by tenfold or more. What one reactant deposits otherwise is named at about that share, and etching is a net loss of the metal. Such rates assume an endless supply of gas. Self-limited growth needn't be saturated, since the cycle may clear the residues that stop a reactant by itself. A window is where growth is self-limited, the metal's share of the deposit is within 9 at.% of the film's, the precursor doesn't go on depositing with its residues, and no foreign solid is named. One is named only if it's favoured at the end of every dose (in unlimited growth, of the precursor's), among the elements and the incomplete set of compounds, nearly all binary, that were calculated. The face also has to hold over one atom a nm² of each of its foreign elements, even if only in whole ligands, so a solid may be favoured within a window too. Of several, the one that gains most for each of its atoms is named, though another may be more stable. Where the cycles swing, and no solid passes that test in all of them, one that passes it in over half of them is named. All four functionals put every checked deposition from a halide, a carbonyl or RuO4 too far uphill, by about half of its enthalpy's mean size, so a lack of growth, or etching, may be false even where they agree.", "doubt": "That rate is an upper bound, and the pressure can be several powers of ten off, so any etching, onset or end of growth there is unsure. Such swings need the model's uniform layer, and may not be real.", "rev-vdW-DF2": {"outcomes": {"50 to 125 °C": "no growth of Ru, with solid RuO2 favoured", "150 to 325 °C": "no growth of Ru", "350 to 650 °C": "self-limited growth"}, "°C": [100, 250, 300], "Ru in a cycle": [0.034, 0, 0, 0], "Ru from the precursor alone": [0, 0, 0, 0, 0, 0, 0], "at_325_°C_where_the_cycles_give_no_growth": {"left_on_each_nm2": {"I*": 6.9, "O*": 3.4}, "most_limiting_step": "RuOF* → RuO* + F*, in the dose and purge of RuOF4. Its barrier on the bare face is 0.83 eV. Made ten times faster both ways, it raises the growth a few cycles later from 0.11 to 0.42, the most of 16 tried that pile up no residue."}}, "r²SCAN+rVV10": {"outcomes": {"50 to 150 °C": "no growth of Ru, with solid RuO2 favoured", "175 to 200 °C": "self-limited growth", "225 to 325 °C": "no growth of Ru", "350 to 650 °C": "self-limited growth"}, "°C": [100, 250, 300], "Ru in a cycle": [0, 0.11, 0.86, 0], "Ru from the precursor alone": [0, 0, 0, 0, 0, 0, 0], "where_the_layer_swings_from_cycle_to_cycle_so_that_the_last_ones'_mean_is_given": "150 °C", "at_150_°C_where_the_cycles_give_no_growth": {"left_on_each_nm2": {"O*": 13, "I*": 5.0, "H*": 3.9, "RuOF*": 0.095}}}, "optB88-vdW": {"outcomes": {"50 to 125 °C": "no growth of Ru, with solid RuO2 favoured", "150 to 175 °C": "self-limited growth", "200 to 325 °C": "no growth of Ru", "350 to 650 °C": "self-limited growth"}, "°C": [100, 250, 300], "Ru in a cycle": [0.034, 0], "Ru from the precursor alone": [0, 0, 0, 0, 0, 0, 0], "earlier_cycles_that_did_grow_where_the_last_doesn't,_if_ten_or_more": {"125 °C": 16}, "where_the_layer_swings_from_cycle_to_cycle_so_that_the_last_ones'_mean_is_given": "475 °C", "at_125_°C_where_the_cycles_give_no_growth": {"left_on_each_nm2": {"O*": 13, "I*": 5.3, "H*": 0.12}, "most_limiting_step": "H* + O* → OH*, in the dose and purge of H2. Its barrier on the bare face is 1.64 eV. Made ten times faster both ways, it raises the growth a few cycles later from 0.15 to 0.84, the most of 12 tried that pile up no residue."}}, "RPBE": {"outcomes": {"50 to 100 °C": "no growth of Ru, with solid RuO2 favoured", "125 to 300 °C": "no growth of Ru", "325 to 650 °C": "etching"}, "°C": [100, 250, 300], "Ru in a cycle": [0, 0, 0, 0, 0.041, -1.0, -1.3], "Ru from the precursor alone": [0, 0, 0, 0, 0, -0.017, -1.6], "at_300_°C_where_the_cycles_give_no_growth": {"left_on_each_nm2": {"I*": 4.9, "O*": 3.8}, "most_limiting_step": "RuOF* → RuO* + F*, in the dose and purge of RuOF4. Its barrier on the bare face is 0.98 eV. Made ten times faster both ways, it raises the growth a few cycles later from 0.041 to 0.22, the most of 21 tried that pile up no residue."}}, "rev-vdW-DF2, if every adsorbate crowds every other": {"50 to 275 °C": "no growth of Ru, with solid RuO2 favoured", "300 to 325 °C": "no growth of Ru", "350 to 650 °C": "self-limited growth"}, "rev-vdW-DF2, if a metal atom can join or leave the film with one halogen, as at a kink": {"50 to 125 °C": "no growth of Ru, with solid RuO2 favoured", "150 °C": "no growth of Ru", "175 to 500 °C": "self-limited growth", "525 to 650 °C": "etching"}}, "one_simulated_cycle": {"about": "Only the largest amounts are given.", "doses": [{"dose": "RuOF4", "gases_given_off_less_taken_up": {"RuOF4(g)": -11, "RuF4(g)": 9.7, "RuOF3(g)": 1.1, "O2(g)": 0.026}, "left_after_its_purge": {"O*": 13, "I*": 6.8, "F*": 2.8}}, {"dose": "CH3CH2I", "gases_given_off_less_taken_up": {"O2(g)": 0.014}, "left_after_its_purge": {"O*": 13, "I*": 6.9, "F*": 2.7}}, {"dose": "H2", "gases_given_off_less_taken_up": {"H2(g)": -11, "H2O(g)": 10, "HF(g)": 2.7}, "left_after_its_purge": {"I*": 6.8, "O*": 2.9}}]}, "simulated_window_up_to_400_°C": {"RPBE": "none", "rev-vdW-DF2, if a metal atom can join or leave the film with one halogen, as at a kink": "175 to 400 °C", "caveat": "Within rev-vdW-DF2's window, a long dose of the precursor by itself favours solid RuO2. It might go on decomposing on that solid, which the model can't show, so a real window may end far lower.", "solids_within_a_cycle": "The model keeps such atoms on top, for another dose to remove, so a real film may be less pure, or that solid."}}